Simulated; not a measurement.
{"formula": "Ba2MnSnO6", "space_group": "Fm-3m", "property": "orbital make-up of the electronic states", "method": {"name": "r²SCAN+U (U = 1.7 eV on Mn), with Löwdin's projections of the states", "program": "our DFT code", "known_error": "In our tests on eleven compounds of Cr to Ni, VASP's U, which acts on other orbitals than our DFT code's, gave the d states 1 to 9 points more of the valence edge, in one made the lowest empty state another band's, and moved the d states' centre up by up to 0.4 eV and the anion's p down by up to 0.6 in the five where those were compared, while another choice of orbitals often changes a share by 10 to 60% of itself."}, "notes": ["Our DFT code projects the states on free atoms' orbitals, made orthogonal by Löwdin's method, and our own script averages over energy, so counts and shares are approximate.", "A shell's centre is the mean energy of the middle 80% of its filled states, over all its element's atoms, and its marks are the means around their 10% and 90% points. Its count includes its share of the bonds, so a formally empty shell has one too.", "What a shell has below the lowest energy that is counted, as in the 2s bands of N, O and F, is left out, so its count can be short.", "Energies are from the valence-band top, and states are counted down to −12 eV, or −17 for Ba 5p and Sn 5s. A shell may have gaps between its marks, so its centre is a mean and needn't be a level. Weight in a distant band can pull a mark far out, and the centre too.", "The U lowers the filled states of the shell that it acts on and raises the empty ones, so these figures depend on its size.", "The shares of the highest filled and the lowest empty state are means over any states that are degenerate with them. Those within 0.3 eV can differ, since a flatter band nearby can outweigh that state.", "The rest of the states lies in shells that aren't named, such as most elements' outer s, or in no orbital, as between the atoms. Most metals' empty p shells aren't projected on, so their neighbours' counts and shares take in part of that weight.", "The empty d shell of Ba is projected on for the shares, and not for the counts.", "The d shell of Ba is wide enough to take in part of the neighbours' states, so its weight in the filled states can be too high.", "These states are calculated without spin–orbit coupling, which would split Ba 5p and Sn 5p.", "The remaining notes are on the crystal's structure and ground state.", "In our tests on oxides, the gap in r²SCAN with a U missed measured ones by 0.5 eV on average, and was about as often too wide as too narrow.", "r²SCAN+U can choose the wrong magnetic order, or give one to a crystal that really has none."], "structure": {"cell": {"a": 8.035}, "sites": [["Ba", "8c", 0.25, 0.25, 0.25], ["Mn", "4a", 0, 0, 0], ["Sn", "4b", 0.5, 0.5, 0.5], ["O", "24e", 0.2418, 0, 0]], "relaxed_in": "r²SCAN+U (U = 1.7 eV on Mn)", "starting_structure": "a calculated one from the Alexandria database"}, "values": {"filled_shells": {"Ba 5p": {"electrons_per_atom": 5.9, "centre_eV": -9.97, "lower_mark_eV": -10.3, "upper_mark_eV": -8.1}, "Mn 3d": {"electrons_per_atom": 4.8, "centre_eV": -3.95, "lower_mark_eV": -5.1, "upper_mark_eV": -1.1}, "Sn 5s": {"electrons_per_atom": 0.6, "centre_eV": -6.94, "lower_mark_eV": -7.3, "upper_mark_eV": -5.9}, "Sn 5p": {"electrons_per_atom": 0.9, "centre_eV": -4.2, "lower_mark_eV": -6.8, "upper_mark_eV": -1.4}, "O 2p": {"electrons_per_atom": 5.2, "centre_eV": -1.95, "lower_mark_eV": -5.1, "upper_mark_eV": -0.5}}, "shares_within_0.3_eV_of_the_valence_band_top_percent": {"O 2p": 97, "Ba 5d": 1, "the rest": 1}, "shares_within_0.3_eV_of_the_conduction_band_bottom_percent": {"Mn 3d": 56, "O 2p": 17, "Sn 5s": 13, "Sn 5p": 1, "the rest": 12}, "shares_of_the_highest_filled_state_percent": {"O 2p": 98, "Ba 5d": 1, "the rest": 1}, "shares_of_the_lowest_empty_state_percent": {"Mn 3d": 60, "Sn 5s": 15, "O 2p": 11, "the rest": 13}}, "ground_state": {"method": "r²SCAN+U", "program": "our DFT code", "energy_above_hull_meV_per_atom": 71, "magnetic_order": "antiferromagnetic"}, "notes_on_the_results": {"notes": ["The highest energy at which Ba 5p holds most of the states is −9.61 eV, and the next band begins 1.90 eV above that."]}, "run_times": {"this_property": ["Our DFT code, r²SCAN+U single point with density of states, 2 runs (20 atoms, 100 k-points, 700-point k-mesh for the density of states, spin-polarised): 50 to 55 s each on 16 vCPUs (AMD EPYC).", "Of these, the runs added for the analysis of the shells (methods run: r²SCAN+U) used 15 vCPU-minutes.", "Of these, the runs added for the analysis of the band edges (methods run: r²SCAN+U) used 13 vCPU-minutes.", "A calculation may also rest on runs that weren't added for it."]}}